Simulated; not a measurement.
{"formula": "IrO3", "space_group": "P6_322", "property": "plasma frequency and Fermi velocity", "method": {"name": "r²SCAN", "program": "The DFT code and BoltzTraP2 26.3.1", "known_error": "In our tests on 28 metals, its plasma frequencies missed the measured ones by 13% in the median and were mostly too high, most of all in the magnets Fe and FeSn, at 1.7 and 2.6 times the measured."}, "notes": ["BoltzTraP2 interpolated the bands from 3234 irreducible k-points. The sums over the Fermi surface are at 300 K, without spin–orbit coupling. The plasma frequency is Drude's, unscreened. All electrons are taken to have one mean free path λ, which isn't calculated. Correlations that make electrons heavier are left out."], "values": {"plasma_frequency_eV": 3.71, "rms_fermi_velocity_1e5_m_per_s": 2.95, "resistivity_times_mean_free_path_1e-16_ohm_m2": 11.0, "lowest_plasma_frequency_eV": 3.16, "highest_plasma_frequency_eV": 4.62, "resistivity_times_mean_free_path_along_best_axis_1e-16_ohm_m2": 7.64, "resistivity_times_mean_free_path_along_worst_axis_1e-16_ohm_m2": 14.0}, "structure": {"cell": {"a": 4.719, "c": 4.338}, "sites": [["Ir", "2c", "1/3", "2/3", 0.25], ["O", "6g", 0.3378, 0, 0]], "relaxed_in": "r²SCAN", "starting_structure": "a calculated one from the Alexandria database"}, "ground_state": {"method": "r²SCAN", "program": "dft", "energy_above_hull_meV_per_atom": 106, "magnetic_order": "none"}, "notes_on_the_results": {"notes": ["The plasma frequency is 3.16 eV in the ab plane and 4.62 along c, with a root mean square of 3.71. On their own k-mesh, these sums have 0.63 states per eV and atom at the Fermi level.", "The resistivity times λ is 14.0 × 10⁻¹⁶ Ω m² in the ab plane and 7.64 along c, with a harmonic mean of 11.0."]}, "run_times": {"this_property": ["r²SCAN single point with band energies, 2 runs (8 atoms, 9×9×9 k-mesh): 11 s (bands at 84 k-points) and 16 s (bands at 192 k-points) on 4 vCPUs (AMD EPYC).", "r²SCAN single point with band energies, 8 runs (8 atoms, 9×9×9 k-mesh): from 8 s (bands at 320 k-points) to 21 s (bands at 1,617 k-points) on 16 vCPUs (AMD EPYC), summing to 1.7 min.", "BoltzTraP2, band interpolation and Boltzmann transport, 4 runs (8 atoms, 5 bands): from 5 s (84 irreducible k-points) to 20 s (1,280 irreducible k-points) on 4 vCPUs (AMD EPYC), summing to 37 s.", "BoltzTraP2, band interpolation and Boltzmann transport (8 atoms, 5 bands, 3,234 irreducible k-points): 62 s on 32 vCPUs (AMD EPYC).", "Together these used 64 vCPU-minutes."]}}